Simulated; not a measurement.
{"formula": "La3BeAlS7", "space_group": "P6_3", "property": "point defect", "of": {"defect": "Al vacancy"}, "method": {"name": "r²SCAN supercell at one k-point, searched from several starting structures in PBEsol, corrected for its size, and set against HSE06's band edges", "program": "VASP 6.6.1, with our DFT code for the band edges and the permittivity, and pydefect 0.10.1 for the correction"}, "notes": ["Charges from +1 to −3 were calculated, in a supercell of 48 atoms whose images lie 10.2 Å apart. There, at one mean-value k-point, away from Γ, VASP relaxed 26 defect structures with PBEsol, and then, with r²SCAN, the best at each charge that the defect held. A relaxation stops, often at its first step in the second functional, once it is predicted to gain under 4 meV more in the first or 8 meV in the second, and that gain is counted. One that runs out of steps may have up to 50 meV left. The size correction (after Kumagai and Oba) uses a static permittivity of 16.6 to 19.7 by axis.", "At a charge of −1 or above, the vacancy's holes can bond the anions around it in many ways. So further starting structures brought those anions together, or moved one towards the empty site. The most promising new structures, if any, were also relaxed in r²SCAN, and count where it finds them clearly lower. A still lower one isn't ruled out. Much of the conduction-band bottom lies on La, whose 4f levels r²SCAN misplaces, so the defect's levels are less sure than usual.", "The remaining notes are on the crystal's structure and ground state.", "The gap in r²SCAN is typically 20 to 30% too narrow, by our tests."], "caution": "Some of these results are doubtful; see the notes after them.", "values": {"host_band_gap_eV": 3.01, "stable_charges": [0, -1, -3], "further_charges_may_be_stable": true, "transition_levels": [{"charges": "0/-1", "above_valence_band_eV": null, "below_conduction_band_eV": null}, {"charges": "-1/-3", "above_valence_band_eV": 0.59, "below_conduction_band_eV": 2.42}], "formation_energy_with_fermi_level_at_valence_band_top_eV": {"0": null, "-1": 2.25, "-3": 3.42}, "formation_energy_with_fermi_level_in_mid_gap_eV": -1.09, "growth_for_these_energies": {"favours_the_defect": "most", "chemical_potentials_from_elements_at_0_K_eV": {"Al": -2.98}, "in_equilibrium_with": ["the phases into which the crystal would decompose, in its place", "solid La₂S₃ from the Materials Project", "solid La₉Al₅S₂₁ from the Materials Project", "solid La₁₀S₁₉ from the Materials Project"]}, "opposite_growth": {"chemical_potentials_from_elements_at_0_K_eV": {"Al": 0.0}, "in_equilibrium_with": ["the phases into which the crystal would decompose, in its place", "elemental Al"], "adds_to_formation_energy_eV": 2.98}}, "structure": {"cell": {"a": 10.198, "c": 5.989}, "sites": [["La", "6c", 0.1411, 0.3916, 0], ["Be", "2b", "1/3", "2/3", 0.4126], ["Al", "2a", 0, 0, 0.2956], ["S", "2b", "1/3", "2/3", 0.7633], ["S", "6c", 0.0785, 0.2153, 0.5527], ["S", "6c", 0.1125, 0.5925, 0.2845]], "relaxed_in": "r²SCAN", "starting_structure": "a calculated one from the Materials Project"}, "ground_state": {"method": "r²SCAN", "program": "our DFT code", "energy_above_hull_meV_per_atom": 66, "magnetic_order": "none"}, "notes_on_the_results": {"notes": ["Aligned by the mean electrostatic potential, HSE06's valence-band top lies 0.34 eV below r²SCAN's, and its conduction-band bottom 0.14 eV above r²SCAN's, whose gap is 2.53 eV with the supercell's settings. Unless it is said below, a deep level stays put while those edges move, so its depth changes by that edge's shift.", "The level (0/−1) isn't settled: at a charge of 0, its hole might trap itself in so polar a crystal, and no distortion that would trap it was calculated. The level (−1/−3) takes more than one electron at once, but there the charge −2 lies 0.02 eV higher with its hole self-trapped (and its self-interaction taken out), so near that a negative U isn't shown. It isn't known whether the defect can turn positive.", "At a charge of −3, its 6 nearest S (at first 2.41 to 2.46 Å away) move about 0.2 Å outwards. At a charge of −1, its 6 nearest S (at first 2.41 to 2.46 Å away) move by up to 0.4 Å outwards and 0.5 Å inwards, and two S have formed a bond of 2.11 Å.", "These energies put the crystal 65 meV per atom above its competing phases of other formulas, so it is taken as level with them, which narrows the chemical potentials' range or fixes them.", "The following capture's numbers are only for information, and aren't settled, since one of its two states is never stable. At a charge of −2 the defect can capture an electron from the conduction-band bottom, which frees 2.44 eV. The atoms then move, by 2.6 amu^½ Å in mass-weighted distance, and give 0.37 eV to phonons, so the emission peaks at 2.06 eV. Of that relaxation, 0.13 eV is the correction for the cell's size, mostly for the ions' polarisation beyond it. The motion and its forces are only those within the cell. By the forces that set off that motion, the phonons' mean energy is 31 meV, and so the Huang–Rhys factor is 12. That makes the band 0.25 eV wide at half its height in the cold, and 0.35 eV at 300 K. The two states' parabolas cross 2.8 eV up, which is the classical barrier to capture without light. Any error in HSE06's gap passes into these energies. This capture is at the level (−2/−3), 0.57 eV above the valence-band top and 2.44 eV below the conduction-band bottom. That isn't among the levels above, since the state at a charge of −2 misses being stable by 0.02 eV where it comes nearest. In that state the hole traps itself. It is shared by two S, which close from 3.45 to 3.25 Å and hold 28% and 23% of its orbital.", "These further numbers aren't settled. A state at a charge of +1 isn't counted, since this method can't put a further, loosely held hole on the same footing as the trapped first one. If it is counted, then by r²SCAN's own states, at +1, −1 and −3, without the trapped one, (+1/−1) lies 0.40 eV above the valence-band top. With a calculated band mass of 0.81 free-electron masses, a hydrogen-like model would bind the hole at a charge of 0 by roughly 0.036 eV.", "With the Fermi level at the valence-band top, Be on Al's site and a distant vacancy of Be together cost 1.5 eV less, so there this vacancy may turn into such a pair.", "These numbers aren't settled, and are only for information. With the Fermi level at the valence-band top, the formation energy came out at 2.21 eV or less at a charge of 0. A bound isn't a run's energy, but that of the next charge with a weakly bound carrier added.", "With the Fermi level at the valence-band top, the formation energy is 2.85 eV at a charge of −2. By these runs that charge is never stable.", "With the Fermi level less than 1.87 eV below the conduction-band bottom its energy is below zero, so it would form until it had pushed the Fermi level back. No growth is in equilibrium with so unstable a crystal. Its own atoms' chemical potentials are on average 0.07 eV higher than those that are used, and one element's may be many times that, which would shift the formation energies, but not the levels.", "HSE06 often makes so wide a gap too narrow, by a few tenths of an eV or, in the widest, by over 2 eV, so levels may lie further from one edge or both than is given, and one just inside the true gap may be missed. The edges' error also passes into the formation energies of charged states, and of those with a shallow or localised carrier.", "The remaining notes are on the crystal's structure and ground state.", "The crystal lies 66 meV per atom above another structure of this formula, one from the Materials Project in space group P6_3 too but with its atoms arranged differently."], "on_the_method": {"known_error": "This sort of defect wasn't checked systematically, but donors' levels deeper than 0.1 eV were 0.4 eV from measured ones on average, and anion vacancies' 0.6 eV; formation energies were 0.5 eV off for Schottky and Frenkel pairs, nearly all in halides, and a like calculation of neutral oxygen vacancies was 0.8 eV off."}}, "run_times": {"this_property": ["Our DFT code, r²SCAN single point (24 atoms, 36 k-points): 31 s on 4 vCPUs (Intel Xeon).", "Our DFT code, HSE06 single point with band energies (24 atoms, 36 k-points, bands at 2 k-points): 1.7 min on 32 vCPUs (AMD EPYC).", "Our DFT code, r²SCAN single point with band energies (24 atoms, 45 k-points, bands at 4 k-points): 39 s on 4 vCPUs (Intel Xeon).", "Our DFT code, r²SCAN DFPT Γ-point phonons, permittivity and Born charges with their ground state (24 atoms, 45 k-points, further k-points of its own for the field's response): 2.8 min on 16 vCPUs (Intel Xeon).", "pydefect, finite-size charge corrections, 36 runs: 1 to 3 s each on 4 vCPUs (AMD EPYC), summing to 74 s.", "Its runs, timed or not, include those on the perfect crystal, and any on an element, but not those behind its hull of competing phases."]}}